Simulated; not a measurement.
{"what": "The passage of one CO molecule from the gas through graphene with a six-atom hole (one ring) whose 6 rim atoms are replaced by N.", "series": ["Gases through graphene with a six-atom hole (one ring) whose 6 rim atoms are replaced by N (the gas changes)", "CO through openings in graphene (the opening changes)"], "method": "Plane-wave PAW DFT in VASP 6.6.1, with Gaussian smearing of 0.05 eV, and a correction of the energy for the cell's dipole. Structures, and every value that names no other method, are from r²SCAN+rVV10 on a shifted 2×2 k-mesh, at its own lattice constant. Structures, paths and vibrations are on quicker settings (450 eV, coarser grids and softer datasets), and the values under energies are single points at 500 eV. At each minimum and top the next lower total moment was tried too. So was the next higher, if the free guest and the empty sheet have that much, if moments were opposed, or if the gap for turning a spin was under 1.2 eV. Where a low-lying state had two or more unpaired electrons on separate atoms, one start with those opposed was tried as well. The values of HSE06+D3(BJ), rev-vdW-DF2, RPBE+D3(0) are single points at those structures, from r²SCAN+rVV10's lowest spin state and any of another total within 0.4 eV, and not their own minima or saddles. D3 is added by the library dftd3, with no three-body term. Each value under energies includes the change that r²SCAN+rVV10 gave on a shifted 4×4 k-mesh. The periodic cell is neutral, with one guest, and the sheet free-standing, with no substrate or field. Spin is collinear, with no spin–orbit coupling. Energies are static, with no zero-point or thermal terms, except where they say so.", "search": "The learned potential PET-MAD-S 1.6 proposed the structures. It relaxed the gas from 36 random places and turns within the sheet, each at a fixed height and within 3.0 Å of the defect's middle, and from ten above it. From 3 of the lowest of those in which the gas and the sheet stayed whole, it pulled the gas out to both sides, which gave 3 whole ways through. r²SCAN+rVV10 followed the lowest from end to end, by our own optimiser: each image was relaxed across the path, with a spring to its proposed place, and the saddles of any highest humps were then converged with no spring. A saddle's order was tested only in the gas's own vibrations. Minima were relaxed in r²SCAN+rVV10 with every atom free and the cell fixed. No way was tried on which the gas comes out in pieces or changes atoms with the sheet, and reactions weren't searched for, so a lower route or minimum may exist.", "lab_check": "This kind missed four of its five marks against measurements, in r²SCAN+rVV10, one of them only for want of two rates. The barriers out of bilayer silica's cage for Ar, Kr and Xe are 1% under, 11% over and 22% over those that we infer from release temperatures on Ru (Zhong et al., Adv. Funct. Mater. 29, 1806583), so their rise from Ar to Xe is 57% too steep. Ten wells on graphene are 19% deeper in all than values scaled from graphite's, and neon's twice as deep. Three wells' heights are within 4%. Of twelve measured limits on rates through perfect sheets, ten are met, and for two we have no rate. We found no measured barrier for a known vacancy, boundary or hole, so those are unchecked.", "known_errors": "The search can miss a lower path or minimum. Eight random cases were searched again, harder and from another seed: seven gave the same within 2 meV, and one a top 16% higher. In cells 1.8 times as large, three cases on graphene and h-BN had tops and wells within 7%. The other functionals are at the main one's lattice constant, so part of their spread is strain. In graphene and h-BN, RPBE gains about 0.8 eV for each Å by which the sheet's bonds lengthen in all, which can be most of a low barrier, and rev-vdW-DF2 a third of that. On the chalcogenides that turns the relaxations' noise into up to 0.01 eV, or all of helium's well. ", "definitions": "Energies count from the free, relaxed gas and the empty sheet, unless they say otherwise. The path runs from above the sheet to below it. A height is that of the gas's centre of mass over the sheet's middle plane, as that lies about the opening. A well is a minimum in which the gas is whole, and none of its atoms lies within 1.2 times their covalent radii's sum of one of the sheet's. A minimum that fails that test counts as bonded, but for a noble gas's. The energy that is simply called the well's is that of the lowest before the path's first hump, or where the faces are alike, of any deeper one after its last, whose mirror image would come first. One within the opening is any between the first and last humps, and can lie outside the sheet. The contacts are the shortest, and the tightest for the atoms' covalent radii, and needn't be whole shells. An element's widening is the mean move, away from the gas and within the sheet's plane, of its atom that is nearest to the gas and any up to 0.3 Å further. A tilt is the angle of the line from its O to its C from the upward normal.", "empty_sheet": {"cell": "C60N6", "lattice_constant_A": 2.456, "faces_are_alike": true, "widest_straight_channel_radius_to_the_nuclei_A": 2.84, "buckling_A": 0.0, "cell_moment_muB": 0, "about": "It was relaxed from the lowest form that an earlier search, in our DFT code, had found from starts near the plain cut. One whose atoms have hopped to other sites could be lower.", "largest_move_as_the_opening_relaxed_A": 0.07}, "free_gas": {"bonds_A": ["O–C 1.135"], "moment_muB": 0}, "outcome": "The search met a minimum in which the gas has bonded to the sheet, 0.27 eV over the free gas in r²SCAN+rVV10, which includes any change in the sheet's own form. The barrier to that wasn't calculated.", "energies": {"top_over_the_free_gas_eV": {"r²SCAN+rVV10": 0.177, "HSE06+D3(BJ)": 0.22, "rev-vdW-DF2": 0.282, "RPBE+D3(0)": 0.347}, "well_over_the_free_gas_eV": {"r²SCAN+rVV10": -0.21, "HSE06+D3(BJ)": -0.204, "rev-vdW-DF2": -0.199, "RPBE+D3(0)": -0.191}, "bonded_minimum_over_the_free_gas_eV": {"r²SCAN+rVV10": 0.269, "HSE06+D3(BJ)": 0.43, "rev-vdW-DF2": 0.13, "RPBE+D3(0)": 0.482}, "top_over_the_well_eV": {"r²SCAN+rVV10": 0.39, "HSE06+D3(BJ)": 0.42, "rev-vdW-DF2": 0.48, "RPBE+D3(0)": 0.54}}, "agreement": {"top_over_the_free_gas": "The 4 functionals span 0.17 eV (96% of r²SCAN+rVV10's value), and agree on the sign.", "well_over_the_free_gas": "The 4 functionals span 0.019 eV (9% of r²SCAN+rVV10's value), and agree on the sign.", "note": "At the top the sheet's bonds are 0.08 Å shorter in all than when it is empty. By a fit across our cases, that alone raises RPBE+D3(0)'s value by about 0.1 eV, as the sheet isn't at its own lattice constant, so the spread here isn't that of the fully relaxed methods."}, "the_gas's_vibrations_per_cm": {"about": "Harmonic, with the sheet held still, and negative where imaginary. Those under about 100 are within the noise.", "free": [2191], "at_the_top": [103, 104, 190, 193, 2235], "along_the_path": -81}, "what_zero_point_energy_would_add_to_the_top_eV": 0.039, "rates": {"about": "Passages a second through one opening, from the gas at 1 bar, by harmonic transition-state theory with no tunnelling: the prefactor times exp(−top/kT). The prefactor has the ideal gas's free energy, and its vibrations and zero-point energy, free and at the top, with the sheet held still and soft or imaginary modes taken as at least 50 cm⁻¹. It counts one saddle, however many alike there are, and assumes that the opening is empty, so it's rough, by a factor of ten or more. A method whose rate would exceed that at which the gas arrives at the channel is left out.", "at_25_C": {"the_gas's_entropy_J_per_mol_K": 198, "log10_of_arrivals_per_s": 8.9, "log10_of_the_prefactor_per_s": 4.6, "log10_of_the_rate_per_s": {"r²SCAN+rVV10": 1.6, "HSE06+D3(BJ)": 0.9, "rev-vdW-DF2": -0.2, "RPBE+D3(0)": -1.3}, "spread_in_decades": 2.9}, "at_400_C": {"the_gas's_entropy_J_per_mol_K": 222, "log10_of_arrivals_per_s": 8.7, "log10_of_the_prefactor_per_s": 5.2, "log10_of_the_rate_per_s": {"r²SCAN+rVV10": 3.8, "HSE06+D3(BJ)": 3.5, "rev-vdW-DF2": 3.0, "RPBE+D3(0)": 2.6}, "spread_in_decades": 1.3}}, "well_before_the_top": {"height_A": 2.16, "from_the_axis_A": 0.23, "tilt_degrees": 84, "own_bonds_A": ["O–C 1.135"], "closest_contacts_A": ["C to N 3.09", "C to N 3.10", "O to N 3.37", "O to N 3.37"], "bader_charge_e": -0.01, "largest_move_of_a_sheet_atom_A": 0.01, "cell_moment_muB": 0}, "bonded_minimum": {"height_A": 0.52, "from_the_axis_A": 0.97, "tilt_degrees": 109, "own_bonds_A": ["O–C 1.188"], "closest_contacts_A": ["C to N 1.51", "C to N 1.52"], "bader_charge_e": 0.58, "largest_move_of_a_sheet_atom_A": 0.23, "cell_moment_muB": 0}, "top_of_the_path": {"height_A": 0.29, "from_the_axis_A": 0.0, "tilt_degrees": 1, "own_bonds_A": ["O–C 1.130"], "closest_contacts_A": ["O to N 2.86", "O to N 2.86", "O to N 2.86", "O to N 2.86", "O to N 2.86", "O to N 2.86"], "bader_charge_e": -0.02, "widening_A": {"N": 0.01}, "largest_move_of_a_sheet_atom_A": 0.01, "cell_moment_muB": 0, "energy_of_deforming_the_sheet_alone_eV": 0.01}, "path": {"about": "In r²SCAN+rVV10 on the quicker settings and the coarser mesh, with the smearing's entropy. Here energies count from the first image, in which the gas is already near the sheet, at about -0.10 eV from the free gas. The images include the saddles that were climbed. The others are only roughly relaxed, on springs, and can lie a few per cent over those. Of two humps that mirror each other only one was climbed.", "images_height_A": [3.4, 2.88, 2.34, 1.81, 1.41, 1.05, 0.29, -0.03, -0.55, -1.08, -1.58, -1.98, -2.3, -2.85, -3.38], "images_eV": [0.0, -0.05, -0.1, -0.08, 0.06, 0.15, 0.29, 0.25, 0.12, 0.05, 0.02, 0.0, -0.08, -0.05, 0.0], "images_tilt_degrees": [86, 88, 84, 72, 33, 3, 1, 0, 0, 0, 6, 29, 72, 73, 74], "saddles": [{"height_A": 0.29, "eV": 0.29}]}, "structures": {"about": "Cartesian positions in Å, from r²SCAN+rVV10, of the guest and then of 24 of the sheet's atoms about its way.", "cell": [[14.737, 0.0, 0.0], [-7.368, 12.762, 0.0], [0.0, 0.0, 14.0]], "empty": ["C -1.17 3.50 0.00", "N 0.00 2.84 0.00", "C -1.22 4.94 0.00", "C 2.45 -2.76 0.00", "N 2.46 -1.42 0.00", "N 2.46 1.42 0.00", "C 3.62 0.74 0.00", "C 1.17 3.50 0.00", "C 2.45 2.76 0.00", "C 1.22 4.94 0.00", "C 3.62 -0.74 0.00", "C -3.67 -3.53 0.00", "C -4.89 -1.41 0.00", "C -4.89 1.41 0.00", "C -3.62 0.74 0.00", "C -2.45 -2.76 0.00", "C -1.17 -3.50 0.00", "C -3.62 -0.74 0.00", "N -2.46 -1.42 0.00", "N -2.46 1.42 0.00", "C -3.67 3.53 0.00", "C -2.45 2.76 0.00", "N 0.00 -2.84 0.00", "C 1.17 -3.50 0.00"], "well_before_the_top": ["O -0.13 0.22 2.10", "C 0.42 -0.77 2.23", "C -1.17 3.50 -0.01", "N 0.00 2.84 -0.01", "C -1.22 4.94 0.00", "C 2.45 -2.76 -0.01", "N 2.46 -1.42 -0.01", "N 2.46 1.42 0.00", "C 3.62 0.74 0.00", "C 1.16 3.50 0.00", "C 2.45 2.76 0.00", "C 1.22 4.94 0.00", "C 3.62 -0.74 0.00", "C -3.67 -3.53 0.00", "C -4.89 -1.41 0.00", "C -4.89 1.41 0.00", "C -3.62 0.74 0.00", "C -2.45 -2.76 0.00", "C -1.17 -3.51 0.00", "C -3.62 -0.74 0.00", "N -2.46 -1.42 0.00", "N -2.46 1.42 -0.01", "C -3.67 3.53 0.00", "C -2.45 2.76 0.00", "N 0.00 -2.84 -0.01", "C 1.17 -3.50 -0.01"], "bonded_minimum": ["O -0.49 0.00 0.69", "C -1.61 0.00 0.30", "C -1.15 3.45 0.05", "N 0.05 2.82 0.00", "C -1.21 4.90 0.05", "C 2.47 -2.77 -0.02", "N 2.46 -1.43 -0.04", "N 2.46 1.43 -0.04", "C 3.61 0.74 -0.05", "C 1.19 3.51 0.01", "C 2.47 2.77 -0.02", "C 1.24 4.95 0.03", "C 3.61 -0.74 -0.05", "C -3.62 -3.44 0.04", "C -4.96 -1.41 -0.08", "C -4.96 1.42 -0.08", "C -3.78 0.69 -0.07", "C -2.38 -2.68 0.07", "C -1.15 -3.45 0.05", "C -3.78 -0.69 -0.07", "N -2.49 -1.20 0.05", "N -2.50 1.21 0.05", "C -3.62 3.44 0.04", "C -2.39 2.68 0.07", "N 0.05 -2.82 0.00", "C 1.19 -3.51 0.01"], "top_of_the_path": ["O 0.00 0.00 -0.20", "C 0.01 -0.01 0.93", "C -1.17 3.51 0.00", "N 0.00 2.85 0.00", "C -1.22 4.94 0.00", "C 2.46 -2.77 0.00", "N 2.47 -1.43 -0.01", "N 2.47 1.43 0.00", "C 3.62 0.74 0.00", "C 1.17 3.51 0.00", "C 2.46 2.77 0.00", "C 1.22 4.94 0.00", "C 3.62 -0.74 0.00", "C -3.67 -3.53 0.00", "C -4.89 -1.41 0.00", "C -4.89 1.41 0.00", "C -3.62 0.74 0.00", "C -2.46 -2.77 0.00", "C -1.17 -3.51 0.00", "C -3.62 -0.74 0.00", "N -2.47 -1.43 0.00", "N -2.47 1.43 0.00", "C -3.67 3.53 0.00", "C -2.46 2.77 0.00", "N 0.00 -2.85 0.00", "C 1.17 -3.51 0.00"]}, "run_times": ["r²SCAN+rVV10 relaxations of the perfect sheet's unit in VASP, at eight lattice constants (2 atoms): 292 s on 8 vCPUs (AMD EPYC).", "r²SCAN+rVV10 relaxation in VASP, with any trials of other spin states, 6 runs (66 to 68 atoms): 354 to 3,872 s each on 16 vCPUs (AMD EPYC, Intel Xeon).", "r²SCAN+rVV10 relaxation in VASP, with any trials of other spin states (2 atoms): 258 s on 8 vCPUs (AMD EPYC).", "a search for resting places and paths, by the learned potential PET-MAD-S 1.6 (68 atoms): 1,029 s on 8 vCPUs (Intel Xeon).", "r²SCAN+rVV10 relaxation of one image across its path, in VASP, 15 runs (68 atoms): 298 to 846 s each on 16 vCPUs (AMD EPYC, Intel Xeon).", "r²SCAN+rVV10 search for a saddle in VASP, with the guest's vibrations and any trials of other spin states there (68 atoms): 2,964 s on 16 vCPUs (AMD EPYC).", "single points in VASP, with any trials of other spin states, by r²SCAN+rVV10, rev-vdW-DF2, RPBE+D3(0), 4 runs (66 to 68 atoms): 1,938 to 4,607 s each on 16 vCPUs (AMD EPYC, Intel Xeon).", "single points in VASP, with any trials of other spin states, by r²SCAN+rVV10, HSE06+D3(BJ), 4 runs (66 to 68 atoms): 1,238 to 1,582 s each on 32 vCPUs (AMD EPYC, Intel Xeon).", "single points in VASP, with any trials of other spin states, by r²SCAN+rVV10 (66 atoms): 548 s on 16 vCPUs (AMD EPYC).", "the guest's vibrations by finite differences, in r²SCAN+rVV10, in VASP (2 atoms): 657 s on 8 vCPUs (AMD EPYC).", "single points in VASP, with any trials of other spin states, by r²SCAN+rVV10, rev-vdW-DF2, RPBE+D3(0) (2 atoms): 171 s on 8 vCPUs (Intel Xeon).", "single points in VASP, with any trials of other spin states, by r²SCAN+rVV10, HSE06+D3(BJ) (2 atoms): 110 s on 8 vCPUs (Intel Xeon).", "single points in VASP, with any trials of other spin states, by r²SCAN+rVV10 (2 atoms): 113 s on 8 vCPUs (AMD EPYC)."]}